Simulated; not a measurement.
{"material": "amorphous SiO₂/largely crystalline HfO₂ with an oxide layer of 75% La and 25% Nb", "family": "dipole layers between amorphous silica and largely crystalline hafnia", "design": {"dopant": "Nb", "codopant": "La", "share": 75}, "added_cations_1e14_per_cm2": {"La": 5.44, "Nb": 1.81}, "method": "Learned potentials made this structure. NEP89 quenched the two films, and PET-MAD relaxed them, and then, with every mass set to 25 u, melted the middle of the stack at 5000 K, held it at 3200 K for 4.5 ps, cooled it to 1400 K in 9 ps and then to 100 K, and relaxed it. r²SCAN at 500 eV (PAW, Γ point, dipole correction) then relaxed it for up to 12 steps, towards 0.12 eV/Å. Atoms tagged 0 stayed where the potentials put them, and those tagged 2 moved as one body. The undoped stacks' and crystalline oxides' values were calculated beforehand in the DFT code, with the same PAW files. A threshold shift is the vacuum step of a blank, which is the same stack with a layer of HfO₂, less this stack's.", "check_against_measurements": "This method missed its check: for six elements, differences between mean shifts were 0.32 V off, where 0.25 was allowed and predicting no change gives 0.44. That supports a large change's direction, and not its size. The other quantities are unchecked. No measured shift was compared for Nb.", "limits": "There is no silicon channel, gate metal or fixed charge, and the layer was put at the interface by hand. The potentials have no explicit long-range electrostatics. PET-MAD's energies favour large dipoles more than r²SCAN's do, so it probably exaggerates differences between layers. The slab's free faces can set its gap. The melt's height is fixed by an assumed volume for each oxide, which the added thickness mostly repeats.", "note": "This is one small glass. Its step scatters from glass to glass by 0.6 to 1.2 V, depending on the layer, so only the mean of many is a prediction. A state's shares are as the DFT code divides it among the atoms, and another division would give other shares.", "zero_of_the_shifts": "The blank only adds HfO₂ to HfO₂, which should shift nothing, yet its vacuum step lies 0.26 ± 0.05 V from that of the stack with no layer, for an unknown cause. So the zero of these shifts is unsure by about that much, and those from the blank were mostly more negative than the measured ones.", "threshold_shift_of_all_cells_V": {"mean": -0.548, "standard_error": 0.065, "cells": 128, "mean_from_the_stack_with_no_layer": -0.283}, "r2SCAN": {"vacuum_step_hafnia_less_silica_eV": -0.48, "slab_gap_eV": 3.424, "highest_filled_state_shares": {"O": 0.92, "Si": 0.0, "Hf": 0.01, "La": 0.06, "Nb": 0.0}, "lowest_empty_state_shares": {"O": 0.32, "Si": 0.01, "Hf": 0.04, "La": 0.02, "Nb": 0.61}, "threshold_shift_V": -0.908, "largest_force_left_eV_per_angstrom": 0.1, "dopants": {"La": {"effective_coordination_number": 5.11, "oxygen_bond_angstrom": 2.411, "share_of_its_oxygens_on_Si": 0.05, "share_of_its_oxygens_on_Hf": 0.68}, "Nb": {"effective_coordination_number": 4.36, "oxygen_bond_angstrom": 1.903, "share_of_its_oxygens_on_Si": 0.22, "share_of_its_oxygens_on_Hf": 0.44}}, "Si_O_Si_bridges": 46, "oxygens_on_one_Si": 4, "O_O_bonds": 0}, "structure_from_the_learned_potentials": {"cell_angstrom": [10.5, 10.5, 30.0], "elements": "O O O Si O O Si Si O O O O O O Si O O Si Si O O O Si O O Si Si Si Si O O O Si Si O O O O O O O O O Si O Si O O O O O O Si Si Si O Si O Si O Si O O Si O Si Si O O O O O O O Hf O O O Hf O O O Hf O O O O Hf Hf Hf O Hf Hf Hf O Hf Hf O Hf O Hf Hf O O O Hf Hf O O O O O Hf O O O Hf O O O Hf Hf O Hf O Hf Hf O O O O O O O O O Hf O O O O O O O O O O O O La La La La O O O O La La O O Nb Nb O O O", "tags": "0010101110110011100001100000111101010111100011001100110001111111000011002121222112111212221121211121112122122111121222122221211111122211222212121111111111111111111111", "positions_angstrom": [[1.993, 1.491, 9.075], [4.124, 2.274, 7.678], [2.786, 8.349, 11.965], [9.264, 4.665, 6.154], [8.868, 9.73, 10.849], [5.684, 2.677, 5.646], [5.398, 10.47, 9.613], [3.564, 3.888, 11.429], [0.141, 9.185, 12.629], [8.797, 4.752, 7.708], [8.05, 8.257, 12.972], [0.913, 5.753, 9.903], [2.145, 7.383, 8.138], [10.11, 0.345, 8.83], [6.521, 4.902, 11.181], [4.146, 2.479, 16.05], [3.45, 3.656, 9.853], [0.971, 0.713, 8.067], [4.201, 2.12, 6.072], [4.209, 0.537, 5.71], [8.827, 8.846, 6.163], [5.915, 1.74, 12.795], [8.504, 0.038, 9.487], [0.707, 1.694, 6.785], [6.186, 9.282, 6.143], [2.077, 8.446, 6.905], [9.853, 7.606, 6.473], [4.667, 9.713, 6.531], [4.588, 1.343, 12.031], [5.287, 8.14, 12.925], [7.586, 3.944, 11.971], [6.772, 4.674, 9.568], [0.854, 7.152, 9.103], [9.039, 3.432, 11.448], [7.365, 2.613, 7.777], [5.015, 4.578, 11.675], [4.688, 10.034, 8.119], [5.033, 9.145, 10.539], [0.766, 6.762, 12.411], [0.821, 8.303, 10.248], [4.016, 10.452, 12.633], [10.065, 7.369, 8.099], [2.804, 2.816, 5.499], [7.881, 3.848, 8.695], [6.946, 0.567, 10.006], [9.545, 1.558, 13.744], [1.689, 9.894, 7.51], [1.978, 3.761, 7.776], [10.128, 4.562, 11.816], [6.821, 6.413, 11.65], [3.549, 8.567, 6.23], [7.71, 10.076, 8.166], [4.284, 9.001, 11.991], [0.928, 5.424, 11.497], [2.926, 2.761, 8.645], [8.186, 3.61, 5.48], [1.425, 3.113, 6.391], [4.58, 1.165, 10.38], [9.02, 9.466, 12.451], [8.67, 0.193, 13.463], [6.686, 7.308, 13.013], [9.594, 2.138, 12.217], [1.376, 0.7, 17.422], [1.185, 8.237, 11.823], [9.304, 6.249, 5.737], [7.235, 2.443, 6.155], [7.643, 9.903, 6.556], [7.726, 0.898, 5.864], [8.877, 3.183, 9.845], [2.336, 4.795, 11.93], [0.268, 4.088, 5.82], [0.856, 7.983, 5.922], [8.275, 4.824, 24.467], [9.409, 1.396, 20.695], [1.73, 3.071, 24.091], [1.577, 4.761, 20.736], [8.272, 1.325, 24.463], [0.259, 10.072, 22.706], [9.645, 8.322, 22.992], [9.948, 9.334, 15.383], [6.891, 8.296, 20.604], [0.257, 3.074, 22.704], [5.506, 8.306, 19.107], [0.466, 1.243, 14.462], [9.354, 4.798, 20.875], [2.982, 10.079, 22.508], [4.189, 8.342, 20.886], [1.731, 10.072, 24.093], [1.731, 6.571, 24.087], [6.982, 6.572, 24.095], [1.676, 8.458, 20.285], [2.672, 2.982, 20.373], [4.397, 8.324, 22.989], [2.983, 10.095, 20.41], [3.025, 8.324, 24.459], [8.031, 10.093, 20.352], [7.977, 6.538, 20.411], [6.805, 4.856, 20.642], [6.978, 3.071, 24.092], [0.888, 8.456, 17.229], [7.795, 3.027, 20.357], [0.124, 4.824, 19.306], [0.582, 1.323, 24.519], [9.161, 3.263, 18.726], [3.026, 4.821, 24.458], [9.645, 1.322, 22.992], [10.498, 1.415, 18.856], [5.834, 8.326, 24.52], [5.507, 3.071, 22.701], [1.217, 3.168, 18.757], [6.886, 1.251, 20.436], [9.555, 9.959, 18.857], [6.602, 6.39, 16.445], [2.984, 6.574, 22.503], [4.008, 9.746, 18.697], [5.51, 6.574, 22.705], [4.392, 1.321, 22.992], [0.584, 4.825, 24.517], [9.39, 6.496, 18.915], [8.233, 10.072, 22.508], [6.98, 10.072, 24.092], [9.643, 4.823, 22.992], [8.276, 8.322, 24.465], [5.324, 4.858, 19.097], [0.584, 8.32, 24.518], [2.745, 6.546, 20.42], [0.112, 8.14, 19.076], [4.043, 1.359, 20.812], [5.598, 8.11, 16.896], [1.606, 1.09, 20.155], [6.818, 9.864, 18.633], [8.232, 6.572, 22.509], [0.26, 6.572, 22.698], [5.833, 4.822, 24.516], [2.415, 9.451, 15.236], [1.412, 6.355, 18.805], [4.396, 4.822, 22.987], [5.831, 1.322, 24.518], [2.978, 3.068, 22.504], [3.024, 1.324, 24.467], [4.105, 4.866, 20.821], [8.229, 3.076, 22.508], [9.408, 8.27, 20.85], [5.512, 10.073, 22.699], [6.664, 6.499, 18.694], [10.391, 4.408, 16.562], [3.482, 2.53, 12.288], [6.48, 3.242, 18.755], [7.508, 4.379, 16.354], [10.396, 6.963, 15.517], [6.006, 2.783, 14.795], [5.242, 1.377, 18.151], [7.926, 9.822, 16.55], [4.929, 5.244, 16.963], [2.04, 6.108, 15.774], [6.61, 6.458, 14.38], [3.813, 3.37, 18.764], [3.183, 7.736, 16.765], [2.7, 3.972, 16.7], [8.733, 2.61, 14.695], [6.626, 1.188, 16.293], [0.967, 10.352, 15.804], [8.969, 3.263, 16.601], [8.367, 7.374, 16.446], [4.068, 6.721, 18.927], [9.396, 1.414, 17.021]]}, "structure_after_r2SCAN": {"cell_angstrom": [10.5, 10.5, 30.0], "elements": "O O O Si O O Si Si O O O O O O Si O O Si Si O O O Si O O Si Si Si Si O O O Si Si O O O O O O O O O Si O Si O O O O O O Si Si Si O Si O Si O Si O O Si O Si Si O O O O O O O Hf O O O Hf O O O Hf O O O O Hf Hf Hf O Hf Hf Hf O Hf Hf O Hf O Hf Hf O O O Hf Hf O O O O O Hf O O O Hf O O O Hf Hf O Hf O Hf Hf O O O O O O O O O Hf O O O O O O O O O O O O La La La La O O O O La La O O Nb Nb O O O", "tags": "0010101110110011100001100000111101010111100011001100110001111111000011002121222112111212221121211121112122122111121222122221211111122211222212121111111111111111111111", "positions_angstrom": [[1.993, 1.491, 9.075], [4.124, 2.274, 7.678], [2.866, 8.379, 11.873], [9.264, 4.665, 6.154], [8.85, 9.698, 10.79], [5.684, 2.677, 5.646], [5.435, 10.511, 9.58], [3.615, 3.919, 11.407], [0.21, 9.24, 12.503], [8.797, 4.752, 7.708], [8.114, 8.256, 12.894], [0.912, 5.758, 9.904], [2.145, 7.383, 8.138], [10.11, 0.345, 8.83], [6.558, 4.933, 11.118], [4.326, 2.37, 15.709], [3.457, 3.677, 9.836], [0.971, 0.713, 8.067], [4.201, 2.12, 6.072], [4.209, 0.537, 5.71], [8.827, 8.846, 6.163], [6.028, 1.79, 12.606], [8.51, 0.06, 9.47], [0.707, 1.694, 6.785], [6.186, 9.282, 6.143], [2.077, 8.446, 6.905], [9.853, 7.606, 6.473], [4.667, 9.713, 6.531], [4.652, 1.376, 11.963], [5.371, 8.155, 12.857], [7.651, 4.013, 11.922], [6.735, 4.644, 9.516], [0.854, 7.152, 9.103], [9.097, 3.453, 11.404], [7.365, 2.613, 7.777], [5.056, 4.636, 11.643], [4.688, 10.034, 8.119], [5.122, 9.179, 10.501], [0.833, 6.805, 12.382], [0.855, 8.321, 10.207], [4.111, 10.483, 12.586], [10.065, 7.369, 8.099], [2.804, 2.816, 5.499], [7.881, 3.848, 8.695], [6.973, 0.644, 9.965], [9.732, 1.531, 13.532], [1.689, 9.894, 7.51], [1.978, 3.761, 7.776], [10.187, 4.568, 11.849], [6.876, 6.483, 11.428], [3.549, 8.567, 6.23], [7.71, 10.076, 8.166], [4.362, 9.036, 11.943], [0.973, 5.44, 11.494], [2.926, 2.761, 8.645], [8.186, 3.61, 5.48], [1.425, 3.113, 6.391], [4.577, 1.191, 10.313], [9.083, 9.464, 12.377], [8.746, 0.213, 13.363], [6.762, 7.302, 12.837], [9.697, 2.085, 11.989], [1.643, 0.604, 17.081], [1.266, 8.274, 11.764], [9.304, 6.249, 5.737], [7.235, 2.443, 6.155], [7.643, 9.903, 6.556], [7.726, 0.898, 5.864], [8.926, 3.244, 9.804], [2.388, 4.825, 11.922], [0.268, 4.088, 5.82], [0.856, 7.983, 5.922], [8.49, 4.735, 24.064], [9.624, 1.287, 20.317], [1.946, 2.982, 23.688], [1.797, 4.676, 20.33], [8.488, 1.236, 24.06], [0.474, 9.984, 22.303], [9.861, 8.233, 22.59], [10.131, 9.239, 15.094], [7.113, 8.21, 20.216], [0.472, 2.985, 22.301], [5.718, 8.232, 18.73], [0.669, 1.153, 14.148], [9.571, 4.72, 20.471], [3.197, 9.99, 22.105], [4.415, 8.25, 20.484], [1.946, 9.983, 23.691], [1.947, 6.482, 23.684], [7.197, 6.483, 23.692], [1.898, 8.369, 19.897], [2.878, 2.879, 19.987], [4.613, 8.235, 22.587], [3.193, 10.001, 20.018], [3.241, 8.235, 24.057], [8.252, 10.001, 19.952], [8.198, 6.448, 20.018], [7.016, 4.778, 20.268], [7.193, 2.982, 23.689], [1.146, 8.412, 16.869], [8.004, 2.938, 19.993], [0.35, 4.736, 18.904], [0.798, 1.234, 24.117], [9.383, 3.133, 18.393], [3.241, 4.732, 24.055], [9.86, 1.233, 22.589], [10.727, 1.3, 18.492], [6.049, 8.237, 24.117], [5.722, 2.982, 22.299], [1.434, 3.053, 18.394], [7.105, 1.16, 20.047], [9.776, 9.862, 18.458], [6.821, 6.317, 16.142], [3.199, 6.485, 22.101], [4.216, 9.654, 18.305], [5.725, 6.485, 22.302], [4.608, 1.232, 22.589], [0.8, 4.736, 24.114], [9.606, 6.417, 18.508], [8.448, 9.984, 22.106], [7.196, 9.983, 23.689], [9.858, 4.734, 22.59], [8.491, 8.233, 24.062], [5.537, 4.762, 18.724], [0.8, 8.231, 24.115], [2.965, 6.457, 20.018], [0.333, 8.051, 18.7], [4.258, 1.266, 20.401], [5.806, 8.043, 16.513], [1.814, 0.984, 19.79], [7.031, 9.78, 18.241], [8.447, 6.483, 22.106], [0.475, 6.483, 22.295], [6.048, 4.733, 24.114], [2.585, 9.328, 14.831], [1.624, 6.279, 18.412], [4.612, 4.733, 22.585], [6.047, 1.233, 24.115], [3.194, 2.979, 22.102], [3.239, 1.235, 24.065], [4.325, 4.792, 20.432], [8.444, 2.987, 22.105], [9.632, 8.18, 20.449], [5.727, 9.984, 22.296], [6.873, 6.417, 18.324], [10.601, 4.36, 16.35], [3.55, 2.561, 12.26], [6.712, 3.171, 18.379], [7.765, 4.37, 16.041], [10.593, 6.844, 15.221], [6.191, 2.904, 14.589], [5.451, 1.294, 17.81], [8.086, 9.776, 16.119], [5.157, 5.104, 16.566], [2.25, 5.988, 15.406], [6.702, 6.309, 14.088], [4.03, 3.285, 18.4], [3.414, 7.646, 16.356], [2.87, 3.859, 16.349], [8.994, 2.68, 14.405], [6.934, 1.284, 16.001], [1.176, 10.232, 15.496], [9.176, 3.194, 16.337], [8.542, 7.318, 16.068], [4.284, 6.633, 18.521], [9.683, 1.337, 16.622]]}, "run_times": ["melt and quench of 2 cells with the learned potential PET-MAD, 64 runs (166 atoms): 2,450 to 6,468 s each on 4 vCPUs (AMD EPYC, Intel Xeon).", "r²SCAN relaxation, 128 runs (166 atoms): 124 to 1,191 s each on 16 vCPUs (AMD EPYC, Intel Xeon).", "HSE06 single point, 4 runs (166 atoms): 526 to 824 s each on 16 vCPUs (AMD EPYC, Intel Xeon)."]}